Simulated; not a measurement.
{"formula": "K2IrF6", "space_group": "P-3m1", "property": "phonon spectrum", "method": {"name": "harmonic phonons by finite displacements in r²SCAN", "program": "The DFT code for the forces and phonopy 4.13 for the interpolation, with our own scripts for the force constants and sums", "known_error": "In our tests of r²SCAN on magnetic insulators, mostly with a U, the highest optical frequency at Γ, without any longitudinal shift, was typically 1% from the measured one and at worst 35% (17 crystals), and the entropy, which lacks the spins' part, up to 22% too low (4)."}, "notes": ["The force constants are from frozen waves at 6 distinct wavevectors, on a superlattice that is at least 9 Å across.", "Its magnetic state has less symmetry than its space group, as has any distortion that comes with it, which can split modes, and where it makes two kinds of one named point, the softer is listed.", "The LO–TO splitting is from Born charges and ε∞ found by perturbation theory with PBEsol+U, on the crystal as relaxed in PBEsol+U, with a U of 2.5 eV on Ir, so the longitudinal modes and the highest frequency are less sure than the rest.", "On a superlattice under 10 Å across the displacements may be off by 5% or more, since it has few of the long waves on which they rest.", "The sums over the modes are given whether or not the crystal survives to each temperature, and leave out anharmonicity, thermal expansion and the spins' part.", "An instability between the calculated wavevectors could be missed, as could a weak one to a uniform strain.", "The Debye temperature is that of a Debye spectrum with the same mean frequency, and can lie far from the usual one, which rests on the sound waves.", "The dispersion's lines are in the reciprocal axes of the conventional cell, and run from Γ up to the wave that doubles the primitive cell. A point with * is interpolated, which is least sure for the lowest branches, and can make a real mode imaginary. At ζ = 0 the longitudinal modes have their shift for that direction. On a superlattice under 10 Å across, a low mode with * can be off by half or more, as one was in our test of HfVGe. The moments make some equivalent directions unlike. Each line is only one of those, and its indices don't say which.", "The values leave out spin–orbit coupling.", "The remaining notes are on the crystal's structure and ground state.", "With spin–orbit coupling a gap in r²SCAN is usually too narrow, so it needn't be nearer the real one than the gap without.", "The magnetic orders were compared without spin–orbit coupling, which is strong on Ir, and can change which is lowest.", "r²SCAN can choose the wrong magnetic order, or give one to a crystal that really has none."], "caution": "The crystal's structure or ground state is in some doubt; see the notes after the results.", "values": {"has_imaginary_modes": false, "highest_frequency_cm-1": 613, "optical_frequencies_at_gamma_cm-1": [53, 69, 71, 101, 110, 114, 114, 118, 119, 203, 203, 225, 225, 225, 230, 263, 266, 266, 337, 343, 558, 558, 561, 609], "frequencies_at_zone_boundary_cm-1": {"M": [38, 50, 61, 85, 88, 88, 101, 107, 112, 120, 134, 140, 179, 211, 212, 219, 224, 232, 263, 274, 274, 303, 414, 538, 561, 603, 613], "A": [50, 50, 60, 61, 80, 86, 108, 108, 116, 118, 118, 131, 198, 198, 211, 211, 211, 255, 257, 277, 277, 388, 392, 550, 550, 603, 608], "L": [58, 66, 68, 76, 91, 103, 104, 107, 109, 116, 118, 134, 172, 181, 191, 205, 222, 246, 264, 275, 289, 376, 456, 550, 558, 580, 601]}, "dispersion_cm-1": {"(ζ, 0, 0)": {"ζ = 0": [0, 0, 0, 53, 69, 71, 101, 110, 114, 119, 119, 162, 203, 203, 225, 225, 226, 230, 263, 266, 274, 337, 343, 558, 561, 609, 609], "ζ = 1/4*": [25, 25, 54, 64, 79, 90, 99, 105, 107, 116, 128, 152, 192, 207, 218, 223, 225, 232, 264, 267, 274, 322, 374, 552, 559, 605, 611], "ζ = 1/2": [38, 50, 61, 85, 88, 88, 101, 107, 112, 119, 134, 139, 179, 211, 212, 219, 224, 232, 263, 274, 274, 300, 411, 538, 561, 602, 613]}, "(ζ, ζ, 0)": {"ζ = 0": [0, 0, 0, 53, 69, 71, 101, 110, 114, 119, 119, 162, 203, 203, 225, 225, 226, 230, 263, 266, 274, 337, 343, 558, 561, 609, 609], "ζ = 1/3*": [36, 62, 62, 76, 91, 91, 100, 111, 111, 122, 122, 150, 196, 196, 211, 223, 225, 225, 270, 270, 275, 355, 356, 536, 591, 592, 601], "ζ = 1/2": [38, 50, 61, 85, 88, 88, 101, 107, 112, 119, 134, 139, 179, 211, 212, 219, 224, 232, 263, 274, 274, 300, 411, 538, 561, 602, 613]}, "(0, 0, ζ)": {"ζ = 0": [0, 0, 0, 53, 69, 71, 110, 114, 114, 119, 119, 140, 203, 203, 225, 225, 230, 243, 263, 266, 266, 337, 343, 558, 558, 607, 609], "ζ = 1/4*": [29, 29, 54, 67, 68, 71, 110, 110, 113, 120, 120, 137, 198, 198, 218, 219, 220, 252, 259, 272, 272, 362, 367, 555, 555, 605, 609], "ζ = 1/2": [50, 50, 60, 61, 80, 86, 108, 108, 116, 118, 118, 131, 198, 198, 211, 211, 211, 255, 257, 277, 277, 388, 392, 550, 550, 603, 608]}}, "density_of_states": {"bin_width_cm-1": 40, "percent_of_modes": [2, 13, 22, 7, 7, 13, 12, 2, 2, 3, 2, 0, 0, 5, 5, 5]}, "mean_frequency_cm-1": 232, "mean_frequency_by_element_cm-1": {"K": 112, "Ir": 184, "F": 279}, "debye_temperature_of_the_mean_frequency_K": 444, "widest_gap_cm-1": 80, "branch_groups": [{"branches": 12, "range_cm-1": [0, 162], "kinetic_energy_percent": {"K": 49, "F": 34, "Ir": 17}}, {"branches": 9, "range_cm-1": [172, 289], "kinetic_energy_percent": {"F": 94}}, {"branches": 2, "range_cm-1": [300, 456], "kinetic_energy_percent": {"F": 98}}, {"branches": 4, "range_cm-1": [536, 613], "kinetic_energy_percent": {"F": 86, "Ir": 14}}], "zero_point_energy_meV_per_atom": 43.1, "vibrational_free_energy_meV_per_atom": {"50 K": 42, "100 K": 38, "200 K": 21, "298 K": -6, "600 K": -130, "1000 K": -352}, "vibrational_entropy_J_per_K_mol_atoms": {"50 K": 4.0, "100 K": 11.0, "200 K": 22.5, "298 K": 30.7, "600 K": 46.9, "1000 K": 59.3}, "isochoric_heat_capacity_J_per_K_mol_atoms": {"50 K": 7.0, "100 K": 13.4, "200 K": 19.3, "298 K": 21.8, "600 K": 24.0, "1000 K": 24.6}, "isochoric_specific_heat_at_298_K_J_per_g_K": 0.51, "mean_on_site_force_constant_N_per_m": {"K": 32, "Ir": 821, "F": 120}, "rms_displacement_along_one_axis_at_298_K_Å": {"K": 0.148, "Ir": 0.111, "F": 0.159}, "rms_displacement_along_one_axis_at_0_K_Å": {"K": 0.065, "Ir": 0.035, "F": 0.072}, "rms_displacement_by_axis_at_298_K_Å": {"K": {"c": 0.15, "perpendicular to c": 0.146}, "Ir": {"c": 0.116, "perpendicular to c": 0.109}, "F": {"c": 0.157, "perpendicular to c": 0.16}}}, "structure": {"cell": {"a": 5.766, "c": 4.583}, "sites": [["K", "2d", "1/3", "2/3", 0.2863], ["Ir", "1a", 0, 0, 0], ["F", "6i", 0.1637, 0.8363, 0.7693]], "relaxed_in": "r²SCAN", "starting_structure": "a measured one from the Crystallography Open Database"}, "ground_state": {"method": "r²SCAN", "program": "dft", "energy_above_hull_meV_per_atom": 0, "magnetic_order": "antiferromagnetic"}, "notes_on_the_results": {"notes": ["The optical frequencies at Γ are without the shift of the longitudinal modes, which takes none above the highest.", "The zone's boundary is listed only where a wave doubles the cell. The softest mode there has 63% of its kinetic energy on Ir and 35% on F, and moves the atoms mostly along c.", "The forces are those of its calculated antiferromagnetic order at 0 K.", "The remaining notes are on the crystal's structure and ground state.", "Learned potentials relaxed some other structures of this formula and put them higher, and DFT didn't calculate them, so one may still be lower.", "Without a U, the gap in r²SCAN of a compound with moments on an open d shell can be several times too narrow.", "Spin–orbit coupling takes the ground state's largest spin moment from 0.52 to 0.26 μB."]}, "run_times": {"this_property": ["r²SCAN single point, 78 runs (spin-polarised): from 19 s (18 atoms, 200 k-points) to 1.9 min (36 atoms, 100 k-points) on 16 vCPUs, summing to 78 min.", "PBEsol+U single point, 4 runs (18 atoms, spin-polarised): from 9 s (24 k-points, light settings) to 16 s (45 k-points) on 4 vCPUs (AMD EPYC), summing to 50 s.", "PBEsol+U single point (18 atoms, 160 k-points, spin-polarised): 12 s on 16 vCPUs (AMD EPYC).", "PBEsol+U search for the lowest filling of the orbitals, 2 runs (18 atoms, 16 k-points, spin-polarised, light settings): 7 to 57 s each on 4 vCPUs (AMD EPYC).", "PBEsol+U relaxation (18 atoms, 45 k-points, spin-polarised, 6 steps): 14 s on 16 vCPUs (Intel Xeon).", "PBEsol+U single point with band energies, 2 runs (18 atoms, 160 k-points, spin-polarised): 14 s (bands at 27 k-points) and 22 s (bands at 83 k-points) on 16 vCPUs (AMD EPYC).", "PBEsol+U DFPT permittivity and Born charges with their ground state (18 atoms, 96 k-points, further k-points of its own for the field's response, spin-polarised): 60 s on 16 vCPUs (AMD EPYC).", "phonopy, phonon spectrum and thermal properties from given force constants (9 atoms): 3 s on 4 vCPUs (AMD EPYC).", "phonopy, phonon density of states from given force constants (9 atoms): 2 s on 4 vCPUs (AMD EPYC).", "phonopy, phonon dispersion from given force constants (9 atoms): 1 s on 4 vCPUs (AMD EPYC).", "Together these used 21 vCPU-hours."]}}